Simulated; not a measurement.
{"formula": "SrPdAuGe2", "space_group": "I-4m2", "property": "relaxed structure and formation energy", "method": {"name": "r²SCAN", "program": "dft", "known_error": "On alloys and other crystals with few anions or none in our tests, it missed measured formation enthalpies by 0.05 eV per atom and volumes by 1.5% on average. Its competing phases and elements may have used any of our builds. Put on one zero, their energies agreed within 0.13 meV per atom in nine of ten, but about one magnetic run in fifty ended in another state."}, "notes": ["A learned potential took the relaxation's first steps, and DFT finished it. No distortion of lower symmetry was looked for, except any that an order of spins or orbitals brings, so the crystal may be unstable against one.", "The values with spin–orbit coupling rest on a further run, with no atom moved. All the others leave it out.", "The hull is built from a list of measured and predicted phases of these elements, in the same method. Most of those were relaxed by a learned potential and then loosely by DFT, which in a few left the potential's cell as it was.", "In our tests the cohesive energies of 22 transition metals missed by 0.4 eV per atom on average, and a compound carries its elements' errors in proportion.", "The states at the Fermi level are averaged over about 0.1 eV.", "The formation energy is relative to fcc Sr (ferromagnetic in r²SCAN, unlike the real metal; the moments lower that metal by about 8 meV per Sr atom), fcc Pd (ferromagnetic in r²SCAN, unlike the real metal; the moments lower that metal by about 10 meV per Pd atom), fcc Au and diamond Ge.", "Our list of phases has no other structure of this formula, so none was compared."], "values": {"formation_energy_eV_per_atom": -0.614, "energy_above_hull_meV_per_atom": 11, "cohesive_energy_eV_per_atom": 4.03, "band_gap_eV": 0.0, "states_at_fermi_level_per_eV_per_atom": 0.44, "unenhanced_sommerfeld_coefficient_mJ_per_K2_per_mol_of_atoms": 1.04, "density_g_per_cm3": 8.65, "volume_Å3_per_atom": 20.58, "magnetic_order": "none", "formation_energy_with_spin_orbit_eV_per_atom": -0.621, "band_gap_with_spin_orbit_eV": 0.0, "states_at_fermi_level_with_spin_orbit_per_eV_per_atom": 0.44, "dimensions_of_bonding": 3, "is_polar": false, "nearest_neighbours_Å": {"Ge–Ge": 2.56, "Au–Ge": 2.58, "Pd–Ge": 2.58, "Sr–Pd": 3.41}, "neighbours": {"Sr": "4 Pd at 3.41 Å, 4 Au at 3.41 Å and 8 Ge at 3.41 Å [2 more Ge at 3.86 Å]", "Pd": "4 Ge at 2.58 Å, 4 Au at 3.16 Å and 4 Sr at 3.41 Å", "Au": "4 Ge at 2.58 Å, 4 Pd at 3.16 Å and 4 Sr at 3.41 Å", "Ge": "1 Ge at 2.56 Å, 2 Pd at 2.58 Å, 2 Au at 2.58 Å and 4 Sr at 3.41 Å [1 more Sr at 3.86 Å]"}, "lowest_mixture_of_other_formulas": [{"formula": "Sr3Pd2Au2Ge4", "space_group": "Immm", "share_of_atoms": 0.55, "formation_energy_eV_per_atom": -0.75, "structure_is_from": "OQMD"}, {"formula": "SrAu2Ge2", "space_group": "I4/mmm", "share_of_atoms": 0.25, "formation_energy_eV_per_atom": -0.514, "structure_is_from": "the Materials Project"}, {"formula": "PdGe", "space_group": "Pnma", "share_of_atoms": 0.2, "formation_energy_eV_per_atom": -0.418, "structure_is_from": "the Materials Project"}], "energy_above_that_mixture_meV_per_atom": 11}, "structure": {"cell": {"a": 4.476, "c": 10.273}, "sites": [["Sr", "2a", 0, 0, 0], ["Pd", "2c", 0, 0.5, 0.25], ["Au", "2d", 0, 0.5, 0.75], ["Ge", "4e", 0, 0, 0.3754]], "relaxed_in": "r²SCAN", "before_relaxation": {"source": "a calculated one from the Alexandria database", "space_group": "I-4m2", "cell": {"a": 4.531, "c": 10.334}, "sites": [["Sr", "2a", 0, 0, 0], ["Pd", "2c", 0, 0.5, 0.25], ["Au", "2d", 0, 0.5, 0.75], ["Ge", "4e", 0, 0, 0.3745]]}}, "notes_on_the_results": {"notes": ["No lower state came from starting with parallel or opposed spins."]}, "run_times": {"relaxation_and_ground_state": ["The learned potential PET-MAD, first guess at the structure, which DFT may not use (5 atoms): 13 s on 4 vCPUs (AMD EPYC).", "r²SCAN single point, 11 runs: from 7 s (5 atoms, 75 k-points, spin-polarised) to 35 s (10 atoms, 216 k-points, spin-polarised, light settings) on 4 vCPUs (AMD EPYC), summing to 2.7 min.", "r²SCAN single point (10 atoms, 256 k-points, spin-polarised, light settings): 21 s on 16 vCPUs (AMD EPYC).", "r²SCAN relaxation, 2 runs (5 atoms, 5 steps): 13 s (400 k-points) and 20 s (864 k-points) on 4 vCPUs (AMD EPYC).", "r²SCAN single point with band energies (5 atoms, 512 k-points, bands at 199 k-points): 24 s on 4 vCPUs (AMD EPYC).", "r²SCAN single point with density of states (5 atoms, 243 k-points, 1,944-point k-mesh for the density of states): 11 s on 4 vCPUs (AMD EPYC).", "r²SCAN+SOC single point with density of states (5 atoms, 243 k-points, 1,944-point k-mesh for the density of states): 20 s on 16 vCPUs (AMD EPYC).", "Together these used 27 vCPU-minutes."]}}